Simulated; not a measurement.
{"material": "amorphous Nb₁₁Te₈₉ oxide", "nominal_atomic_percent": {"Nb": 3.6, "O": 67.27, "Te": 29.13}, "how_its_cells_were_made": "The learned potential PET-MAD-S 1.6 cooled 6 melts of about 100 atoms (starting temperature 2500 to 2900 K) at 55 to 65 K/ps, with its pressure corrected to DFT's, to 45% of their starting temperature, and then to 300 K in a few ps. VASP, in r²SCAN+rVV10 without spin, then relaxed each glass's atoms and volume at 0 K. Springs kept the hot anions from pairing. So fast a quench leaves more disorder than a real glass has, and the composition may really crystallise or unmix.", "cell": "Number 5 of 6. One cell's values scatter about the glass's.", "atoms_in_the_cell": {"Nb": 4, "O": 68, "Te": 29}, "structure": {"method": "A learned potential's quench, last relaxed in r²SCAN+rVV10 by our DFT code.", "cubic_cell_side_angstrom": 11.591, "positions_angstrom": {"Nb": [[9.58, 5.55, 2.54], [2.69, 9.26, 3.49], [2.46, 0.63, 7.49], [7.32, 8.12, 7.19]], "O": [[11.38, 3.93, 5.5], [6.49, 10.17, 10.43], [0.98, 0.35, 8.92], [11.11, 4.7, 1.89], [4.95, 7.64, 11.56], [4.04, 3.8, 10.66], [4.39, 8.76, 9.13], [1.78, 8.64, 5.38], [9.21, 6.43, 10.05], [3.0, 10.99, 2.36], [7.77, 8.33, 5.52], [2.11, 5.64, 9.99], [6.25, 9.77, 7.47], [9.19, 8.96, 11.39], [6.57, 5.48, 4.72], [7.29, 10.28, 1.15], [0.91, 10.02, 3.48], [11.1, 6.64, 6.6], [2.5, 7.22, 3.27], [1.09, 4.97, 7.71], [9.8, 1.95, 2.78], [9.87, 11.17, 0.96], [0.54, 2.27, 1.36], [4.24, 8.63, 2.23], [9.93, 7.05, 1.12], [2.74, 4.6, 2.71], [8.44, 5.07, 0.7], [8.7, 2.47, 5.34], [1.41, 2.59, 10.53], [9.97, 10.79, 6.68], [10.54, 1.24, 10.52], [7.99, 0.17, 3.97], [2.9, 10.69, 10.96], [0.9, 11.46, 6.0], [8.62, 3.08, 10.12], [6.82, 0.6, 8.77], [2.14, 7.48, 7.76], [7.44, 1.16, 0.22], [4.29, 1.44, 0.78], [8.67, 4.19, 3.32], [5.69, 6.92, 6.97], [5.63, 11.46, 2.75], [11.59, 8.94, 7.96], [9.18, 9.41, 2.82], [6.41, 3.51, 0.14], [9.32, 1.66, 8.03], [5.89, 2.35, 4.85], [0.2, 9.86, 10.97], [3.91, 5.22, 7.84], [3.92, 9.71, 4.76], [10.55, 11.58, 4.3], [8.77, 8.86, 8.28], [5.26, 6.11, 2.31], [3.54, 1.33, 8.71], [3.71, 1.0, 5.96], [6.77, 7.31, 9.46], [10.81, 3.99, 10.98], [0.75, 1.95, 4.09], [7.92, 6.83, 2.69], [1.43, 2.23, 6.86], [8.24, 6.32, 7.37], [10.39, 6.2, 4.16], [7.05, 3.33, 7.76], [3.99, 6.2, 5.14], [9.74, 4.53, 8.29], [3.48, 3.71, 5.23], [2.05, 8.38, 0.85], [2.91, 10.33, 7.48]], "Te": [[11.47, 1.9, 5.82], [4.92, 7.08, 9.74], [8.34, 7.09, 0.03], [7.99, 2.19, 3.67], [3.67, 6.97, 1.43], [10.4, 9.34, 1.32], [3.23, 8.68, 6.59], [4.1, 2.06, 4.46], [10.2, 10.09, 8.4], [11.38, 0.92, 2.72], [4.5, 11.06, 1.24], [0.49, 6.74, 8.29], [0.77, 3.96, 0.52], [8.27, 3.1, 0.41], [10.44, 2.83, 9.29], [5.11, 2.33, 10.82], [6.31, 6.99, 3.64], [5.49, 10.7, 8.93], [7.57, 1.63, 7.22], [10.05, 5.24, 5.81], [8.21, 11.11, 11.22], [0.84, 0.77, 10.78], [7.31, 10.26, 3.08], [8.07, 5.25, 8.89], [11.39, 10.1, 5.22], [2.56, 4.26, 8.82], [5.21, 5.17, 6.29], [1.92, 9.12, 10.71], [2.38, 5.37, 4.31]]}}, "density": {"method": "The volume that VASP's r²SCAN+rVV10 gave after the learned potential's quench.", "known_error": "It was 4% from the measured density (root mean square) in 45 oxide glasses and dense films.", "g_per_cm3": 5.5}, "thermal_conductivity": {"method": "Calculated by the harmonic theory of Allen and Feldman, in r²SCAN+rVV10 without spin, by our plane-wave PAW DFT code. That relaxed the cell's atoms again at its volume, to 0.003 eV/Å, and found its force constants by perturbation theory, at 500 eV and Γ. They were interpolated to 4×4×4 wavevectors, with the long-ranged forces of the Born charges. A mode's diffusivity sums its couplings to the others by the heat flux, and we gave that sum's delta function a Gaussian's standard deviation of 0.9 meV, which is four spacings of the lower half of the modes. The modes have Bose–Einstein statistics, and the structure is frozen at every temperature. Anharmonicity, the long free paths of sound waves, any electrons' heat and a film's interfaces are left out.", "known_error": "It usually reads low, and it failed its check on films. For about 55 bulk oxide glasses at room temperature, it gave a median 0.8 of the measured value, and 0.65 to 1.1 for eight in ten. About a quarter of those were measured as diffusivities, which we multiplied by our own heat capacities. For 19 oxide and nitride films the median was 0.8 too, but that range was 0.5 to 1.6, and it predicted the changes between one laboratory's films no better than assuming none. In–Zn and In–Ga–Zn oxides read 0.45 to 0.75, and no oxide of Hf or Zr could be checked. Other temperatures are nearly unchecked, and the cold values can be much lower still, as Si₃N₄'s was at 100 K.", "at_300_k_w_per_m_k": 0.527, "along_x_y_and_z_at_300_k_w_per_m_k": [0.479, 0.566, 0.537], "by_temperature_w_per_m_k": {"100 K": 0.304, "150 K": 0.393, "200 K": 0.453, "250 K": 0.496, "300 K": 0.527, "400 K": 0.566, "500 K": 0.589, "600 K": 0.602}}, "dielectric_response": {"method": "Perturbation theory in r²SCAN+rVV10 by our DFT code, on a shifted 2×2×2 mesh, with the ions' part from the harmonic modes at Γ. One soft mode can dominate that part in a cell.", "known_error": "These weren't themselves checked against measurements. In 356 oxide cells both constants were a median 2% above those of a method in VASP, whose static constant erred by about 25% against measured oxides. That one was 1.6 to 1.8 times too high for five of nine films with much La or Zr, and only 0.4 to 0.6 of the four highest measured constants, those of Nb₂O₅, SrTa₂O₆, LaLuO₃ and a bismuth borate.", "electronic_dielectric_constant": 4.69, "static_dielectric_constant": 26.6, "mean_born_charges_e": {"Nb": 6.06, "O": -2.28, "Te": 4.51}}, "run_times": ["r²SCAN+rVV10 relaxation, perturbation theory with a field and Allen–Feldman sums in our DFT code (101 atoms): 707 s on 16 vCPUs (AMD EPYC)."]}